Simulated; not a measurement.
{"formula": "BaBS3", "space_group": "P1", "property": "second-order optical susceptibility", "method": {"name": "r²SCAN perturbation theory to third order, for the electrons at low frequency with the ions held, on the structure from r²SCAN+rVV10", "program": "The DFT code, with our own scripts for the figures over directions", "known_error": "In our tests on 17 crystals with gaps over 1.5 eV in r²SCAN, a main entry was typically 15% from the one measured with infrared light and at worst 3 times it, in NaNO₂, and small entries were far rougher."}, "notes": ["The response has local fields but no excitons, and keeps r²SCAN's own gap, which is about 1.9 eV on its k-mesh, though a mesh can miss the band edges.", "d is half of χ⁽²⁾, in Voigt's notation with x along a, y along b and z normal to both. Symmetry, and Kleinman's at low frequency, gives the entries that aren't listed, and all change sign in the inverted crystal.", "A powder's d is Kurtz and Perry's root mean square over orientations, which ignores phase matching. The largest d is a size, without its sign.", "The remaining notes are on the crystal's structure and ground state.", "The gap in r²SCAN+rVV10 is typically 20 to 30% too narrow, by our tests."], "structure": {"cell": {"a": 4.38, "b": 6.617, "c": 9.372, "alpha": 70.56, "beta": 78.41, "gamma": 89.7}, "sites": [["Ba", "1a", 0, 0, 0], ["Ba", "1a", 0.2081, 0.6814, 0.5655], ["B", "1a", 0.2783, 0.3272, 0.232], ["B", "1a", 0.5497, 0.592, 0.8777], ["S", "1a", 0.3848, 0.5874, 0.0752], ["S", "1a", 0.42, 0.0743, 0.2376], ["S", "1a", 0.5927, 0.3672, 0.8095], ["S", "1a", 0.638, 0.8687, 0.751], ["S", "1a", 0.8134, 0.6377, 0.3421], ["S", "1a", 0.9913, 0.3358, 0.3994]], "relaxed_in": "r²SCAN+rVV10", "starting_structure": "a calculated one from the Alexandria database"}, "values": {"powder_d_pm_per_V": 6.0, "largest_d_with_pump_and_harmonic_polarised_alike_pm_per_V": 11.5, "light_polarised_for_that_d": "at θ = 76° from z and φ = 77° from x", "d_pm_per_V": {"d22": -8.8, "d16": 3.64, "d32": -3.61, "d12": -3.54, "d31": 3.12, "d23": 2.78, "d14": -2.05, "d13": -1.54, "d11": -0.92, "d33": 0.84}, "refractive_indices_for_light_polarised": {"at θ = 76° from z and φ = 20° from x": 1.915, "at θ = 23° from z and φ = −105° from x": 2.124, "at θ = 72° from z and φ = 114° from x": 2.264}, "miller_ratio_pm_per_V": 0.148}, "ground_state": {"method": "r²SCAN+rVV10", "program": "dft", "energy_above_hull_meV_per_atom": 55, "magnetic_order": "none"}, "notes_on_the_results": {"notes": ["Miller's ratio is the powder's d over the cube of the mean linear susceptibility. The run bounds its own numerical error at 0.04 pm/V in an entry of d."]}, "run_times": {"this_property": ["r²SCAN DFPT Raman tensors and χ⁽²⁾ with their ground state (10 atoms, 72 k-points, further k-points of its own for the field's response): 6 s on one H100 GPU."]}}